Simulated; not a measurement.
{"formula": "SrWO4", "space_group": "P4/nbm", "property": "point defect", "of": {"defect": "W vacancy"}, "method": {"name": "r²SCAN supercell at one k-point, searched from several starting structures in PBEsol, corrected for its size, and set against HSE06's band edges", "program": "VASP 6.6.1, with our DFT code for the band edges and the permittivity, and pydefect 0.10.1 for the correction"}, "notes": ["Charges from +2 to −6 were calculated, in a supercell of 48 atoms whose images lie 9.7 Å apart. There, at one mean-value k-point, away from Γ, VASP relaxed 61 defect structures with PBEsol, and then, with r²SCAN, the best at each charge that the defect held. A relaxation stops, often at its first step in the second functional, once it is predicted to gain under 4 meV more in the first or 8 meV in the second, and that gain is counted. One that runs out of steps may have up to 50 meV left. The size correction (after Kumagai and Oba) uses a static permittivity of 8.8 to 9.4 by axis.", "The band edges are HSE06's, by our DFT code, 5.3 eV apart. Aligned by the mean electrostatic potential, HSE06's valence-band top lies 0.72 eV below r²SCAN's, and its conduction-band bottom 0.39 eV above r²SCAN's, whose gap is 4.22 eV with the supercell's settings. These values leave out spin–orbit coupling, which narrows the ground state's gap by 0.03 eV. Unless it is said below, a deep level stays put while those edges move, so its depth changes by that edge's shift.", "Each charge's spin was chosen at a k-point that splits degenerate levels, and in PBEsol unless another came close there, so a higher one may be the true one. Only the nearest neighbours are listed, so longer bonds may be left out.", "The remaining notes are on the crystal's structure and ground state.", "In a wide-gap oxide of Ti, V, Nb, Ta, Mo or W, the gap in r²SCAN is typically 0 to 15% below the measured edge of absorption, by our tests."], "caution": "Some of these results are doubtful; see the notes after them.", "structure": {"origin_choice": 2, "cell": {"a": 5.864, "c": 5.079}, "sites": [["Sr", "2a", 0.25, 0.25, 0], ["W", "2d", 0.75, 0.25, 0.5], ["O", "8m", 0.0825, 0.9175, 0.2777]], "relaxed_in": "r²SCAN", "starting_structure": "a guess, made by putting other elements into another crystal's structure, and relaxing or resizing it with learned potentials"}, "values": {"stable_charges": null, "transition_levels": null}, "ground_state": {"method": "r²SCAN", "program": "our DFT code", "energy_above_hull_meV_per_atom": 46, "magnetic_order": "none"}, "notes_on_the_results": {"notes": ["The defect's levels aren't settled, since at a charge of +1 and −1 a run didn't finish or didn't settle.", "The study goes on without counting those runs of the defect, so none of the numbers below is settled. That leaves no calculated state at a charge of +1 and −1, though one there may be stable. It may lie far lower, so any formation energy below may be far too high, and any charge beyond those that were calculated is a guess. As the Fermi level rises through the gap, the defect's charge goes from +2 to 0, then −3, then −5, then −6. (+2/0) isn't settled: at a charge of +1, a state that holds its electron may be missing. Whatever that state's energy, the charges +2 and 0 cross 1.20 eV above the valence-band top and 4.13 eV below the conduction-band bottom. The charge of 0 may not be stable at all, since the state at a charge of +1 may lie lower. (0/−3) isn't settled: at a charge of −1, a state that holds its hole may be missing. The charge of 0 may not be stable at all, since the state at a charge of −2 may lie lower. (−3/−5) isn't settled: it comes out 3.61 eV above the valence-band top and 1.73 eV below the conduction-band bottom, but would move towards the trapped hole's level by as much as that one is too deep, divided by its change of charge. The crossing (−3/−6) doesn't depend on that, and lies 3.91 eV above the valence-band top. (−5/−6) lies 4.52 eV above the valence-band top and 0.82 eV below the conduction-band bottom: its hole traps itself on a single O (one with 2 Sr and 1 W neighbours). That comes from the closed shell's own orbital, counted from the band edge, which avoids the self-interaction that spreads such a carrier. This level moves with that edge, so HSE06's shift is no part of its depth.", "At a charge of −6, its 4 nearest O (at first 1.79 Å away) move about 0.7 Å outwards. At a charge of −3, with one unpaired electron and 98% of the atoms' spin on two O, its 4 nearest O (at first 1.79 Å away) move by up to 0.7 Å outwards and 0.1 Å inwards, and two O have formed a bond of 1.36 Å. At a charge of 0, with two unpaired electrons and 98% of the atoms' spin on four O, its 4 nearest O (at first 1.79 Å away) move about 0.1 Å inwards, and 4 atoms have between them formed 2 O–O bonds of 1.34 Å. At a charge of +2, with two unpaired electrons and 91% of the atoms' spin on four O, one O atom nearby moves 1.0 Å, and then has 1 O at 1.22 Å, while 3 other O atoms move 0.9 to 1.0 Å, and 4 atoms have between them formed 2 O–O bonds of 1.22 Å. At a charge of −5 the defect has the trapped hole. 66% of its orbital is on one O, with 28% in all on two more O nearby. The first O's bond to W, of 1.85 Å, lengthens by 0.10 Å, and its 2 bonds to Sr, of 2.62 Å, lengthen by 0.08 Å. The O moves 0.18 Å out of the plane of those three. Farther out, two O at 2.62 to 4.86 Å move most, by 0.22 to 0.28 Å.", "Formation energy, not settled: 4.46 eV with the Fermi level in mid-gap (2.05 eV at the valence-band top and −6.29 eV at the conduction-band bottom), under the conditions of growth that favour the defect most, with a chemical potential, counted from the element at 0 K, of −7.02 eV for W, in equilibrium with O₂ gas at 1000 K and 1 bar and solid Sr₇W₄O₁₉ from the Materials Project. Under the conditions that favour it least, it costs 7.02 eV more. Where the energy is below zero, the defect would form until it had moved the Fermi level.", "At a charge of −5 the defect can capture an electron from the conduction-band bottom, which frees 0.82 eV. Its luminescence isn't settled, since its levels aren't, so these numbers are only for information. The atoms then move, by 4.1 amu^½ Å in mass-weighted distance, and give 1.23 eV to phonons, which is more than that, so it gives off no light. Of that relaxation, 0.24 eV is the correction for the cell's size, mostly for the ions' polarisation beyond it. The motion and its forces are only those within the cell. By the forces that set off that motion, the phonons' mean energy is 51 meV, and so the Huang–Rhys factor is 24. The two states' parabolas cross 0.03 eV up, which is the classical barrier to capture without light. Any error in HSE06's gap passes into these energies.", "At a charge of −4 at least one starting structure didn't settle, or rearranged the whole cell, and is left out. At a charge of −4 or above, the vacancy's holes can bond the anions around it in many ways. So further starting structures brought those anions together, or moved one towards the empty site. The most promising new structures, if any, were also relaxed in r²SCAN, and count where it finds them clearly lower. A still lower one isn't ruled out. At a charge of −6 the correction for the cell's size is 7.7 eV. It takes the charge as a point, and hasn't been tested here at so high a charge, so what rests on that state is less sure than usual.", "These further numbers aren't settled. A state at a charge of −2 isn't counted, since this method can't put a further, loosely held hole on the same footing as the trapped first one. If it is counted, then by r²SCAN's own states, at +2, 0, −2, −3, −4, −5 and −6, without the trapped one, the metastable (−2/−3) lies 2.41 eV below the conduction-band bottom, and (0/−3) lies 2.16 eV below the conduction-band bottom.", "The remaining notes are on the crystal's structure and ground state.", "The crystal's relaxation began in space group P2/c with 12 atoms in the primitive cell, and ended within 0.03 Å of the higher symmetry of space group P4/nbm.", "The crystal lies 46 meV per atom above another structure of this formula, one from the Materials Project in space group I4_1/a."], "on_the_method": {"known_error": "This sort of defect wasn't checked systematically, but donors' levels deeper than 0.1 eV were 0.4 eV from measured ones on average, and anion vacancies' 0.6 eV; formation energies were 0.5 eV off for Schottky and Frenkel pairs, nearly all in halides, and a like calculation of neutral oxygen vacancies was 0.8 eV off."}}, "run_times": {"this_property": ["Our DFT code, r²SCAN single point (12 atoms, 48 k-points): 6 s on 4 vCPUs (AMD EPYC).", "Our DFT code, HSE06 single point with band energies (12 atoms, 36 k-points, bands at 1 k-point): 20 s on 16 vCPUs (AMD EPYC).", "Our DFT code, r²SCAN single point with band energies (12 atoms, 108 k-points, bands at 4 k-points): 7 s on 4 vCPUs (AMD EPYC).", "Our DFT code, r²SCAN DFPT Γ-point phonons, permittivity and Born charges with their ground state (12 atoms, 48 k-points, further k-points of its own for the field's response): 15 s on 16 vCPUs (AMD EPYC).", "pydefect, finite-size charge corrections, 70 runs: 2 to 3 s each on 4 vCPUs (AMD EPYC), summing to 2.6 min.", "Its runs, timed or not, include those on the perfect crystal, and any on an element, but not those behind its hull of competing phases."]}}